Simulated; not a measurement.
{"formula": "La6CoIn2", "space_group": "C2/m", "property": "relaxed structure and formation energy", "method": {"name": "r²SCAN", "program": "dft", "known_error": "On alloys and other crystals with few anions or none in our tests, it missed measured formation enthalpies by 0.05 eV per atom and volumes by 1.5% on average. Its competing phases and elements may have used one too. Put on one zero, their energies agreed within 0.13 meV per atom in nine of ten, but about one magnetic run in fifty ended in another state."}, "notes": ["DFT took every step of the relaxation. No distortion of lower symmetry was looked for, except any that an order of spins or orbitals brings, so the crystal may be unstable against one.", "The hull is built from a list of measured and predicted phases of these elements, in the same method. Most of those were relaxed by a learned potential and then loosely by DFT, which in a few left the potential's cell as it was.", "In our tests the cohesive energies of 22 transition metals missed by 0.4 eV per atom on average, and a compound carries its elements' errors in proportion.", "The states at the Fermi level are averaged over about 0.1 eV.", "A label such as La1 counts that element's sites, in the structure's order.", "The formation energy is relative to double hcp La, ferromagnetic fcc Co (lower in r²SCAN than its usual form) and tetragonal In.", "r²SCAN puts the magnetic metals Cr, Fe and Co too low in energy beside many of their compounds, so one that has been made can seem unstable, most of all where that element is among its competing phases. In our tests, the formation energies of CoSb, Co₂P, Zr₂Co, HfCo₂, FeGe, FeSi and Cr₃Si lay about 0.1 to 0.2 eV per atom above measured ones, but those of Pt's alloys with Cr or Fe (CrPt₃, FePt, FePt₃ and Fe₃Pt) lay about as far below."], "structure": {"cell": {"a": 12.743, "b": 7.432, "c": 7.43, "beta": 125.54}, "sites": [["La", "4i", 0.24, 0, 0.2296], ["La", "8j", 0.0056, 0.2574, 0.2628], ["Co", "2a", 0, 0, 0], ["In", "4i", 0.2499, 0, 0.7489]], "relaxed_in": "r²SCAN", "before_relaxation": {"source": "a calculated one from the Alexandria database", "space_group": "C2/m", "cell": {"a": 12.76, "b": 7.401, "c": 7.406, "beta": 125.18}, "sites": [["La", "4i", 0.2482, 0, 0.2205], ["La", "8j", 0.0139, 0.255, 0.2689], ["Co", "2a", 0, 0, 0], ["In", "4i", 0.2489, 0, 0.7475]]}}, "values": {"formation_energy_eV_per_atom": -0.357, "energy_above_hull_meV_per_atom": 15, "cohesive_energy_eV_per_atom": 4.04, "band_gap_eV": 0.0, "states_at_fermi_level_per_eV_per_atom": 0.92, "unenhanced_sommerfeld_coefficient_mJ_per_K2_per_mol_of_atoms": 2.16, "density_g_per_cm3": 6.51, "volume_Å3_per_atom": 31.81, "magnetic_order": "none", "dimensions_of_bonding": 3, "is_polar": false, "nearest_neighbours_Å": {"La–Co": 2.49, "La–In": 3.64}, "neighbours": {"La1": "1 Co at 2.49 Å, 4 In (1 at 3.65, 2 at 3.72 and 1 at 3.79 Å) and 8 La (2 at 3.67, 2 at 3.68 and 4 at 3.71 Å)", "La2": "1 Co at 2.71 Å, 8 La at 3.61 to 3.83 Å and 4 In at 3.64 to 3.74 Å", "Co": "6 La (2 at 2.49 and 4 at 2.71 Å) [octahedron]", "In": "12 La at 3.64 to 3.79 Å [cuboctahedron]"}, "lowest_mixture_of_other_formulas": [{"formula": "La8CoIn3", "space_group": "P6_3mc", "share_of_atoms": 0.889, "formation_energy_eV_per_atom": -0.41, "structure_is_by_analogy": true}, {"formula": "La4Co", "space_group": "I4_1/amd", "share_of_atoms": 0.062, "formation_energy_eV_per_atom": -0.05, "structure_is_from": "Alexandria"}, {"formula": "LaCo", "space_group": "P6_3/mmc", "share_of_atoms": 0.049, "formation_energy_eV_per_atom": -0.07, "structure_is_from": "our own calculations"}], "energy_above_that_mixture_meV_per_atom": 15}, "notes_on_the_results": {"notes": ["No other structure of this formula was found to lie lower.", "No lower state came from starting with parallel or opposed spins."]}, "run_times": {"relaxation_and_ground_state": ["The learned potential PET-OMat, first guess at the structure, which DFT may not use (9 atoms): 7 s on 4 vCPUs (AMD EPYC).", "r²SCAN single point, 4 runs (9 atoms): from 21 s (162 k-points, light settings) to 56 s (3×3×3 k-mesh, spin-polarised) on 4 vCPUs (AMD EPYC), summing to 2.5 min.", "r²SCAN single point, 14 runs (spin-polarised, light settings): from 16 s to 38 s (both of those: 9 atoms, 162 k-points) on 16 vCPUs (AMD EPYC), summing to 5.0 min.", "r²SCAN relaxation, 5 runs (9 atoms): from 17 s (60 k-points, 6 steps) to 29 s (5×5×5 k-mesh, 7 steps) on 16 vCPUs (AMD EPYC), summing to 1.8 min.", "r²SCAN single point with band energies (9 atoms, 162 k-points, bands at 239 k-points): 27 s on 16 vCPUs (AMD EPYC).", "Together these used 2.1 vCPU-hours."]}}